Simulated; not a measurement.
{"formula": "C13H22O2", "space_group": "P2_1", "property": "electric field gradients and quadrupole couplings", "method": {"name": "r²SCAN+rVV10", "program": "dft", "known_error": "In our tests on 74 crystals, 83 quadrupole couplings of various elements lay typically 10% from the measured ones, and within 25% four times in five, though small ones can be far off."}, "notes": ["The gradients are for atoms at rest. Vzz is the tensor's principal value of largest size. A coupling is the size of eQVzz/h, for the isotope's tabulated quadrupole moment Q (Stone, IAEA, INDC(NDS)-0833, 2021). A site's number counts its element's sites in the structure's order.", "Our tests had no ²H. Where water or a CH₃, NH₃ or NH₄ group turns, a measured coupling is an average, and can be far smaller.", "The remaining notes are on the crystal's structure and ground state.", "In a crystal of molecules, the gap in r²SCAN+rVV10 was typically 35 to 45% narrower than by G₀W₀ in our tests."], "caution": "Some of these results are doubtful; see the notes after them.", "values": {"sites": {"C1": {"Vzz_1e21_V_per_m2": 3.59, "asymmetry": 0.16}, "C2": {"Vzz_1e21_V_per_m2": 3.65, "asymmetry": 0.08}, "C3": {"Vzz_1e21_V_per_m2": -0.31, "asymmetry": 0.4}, "C4": {"Vzz_1e21_V_per_m2": -0.5, "asymmetry": 0.26}, "C5": {"Vzz_1e21_V_per_m2": -0.56, "asymmetry": 0.41}, "C6": {"Vzz_1e21_V_per_m2": 0.35, "asymmetry": 0.94}, "C7": {"Vzz_1e21_V_per_m2": -0.43, "asymmetry": 0.56}, "C8": {"Vzz_1e21_V_per_m2": -0.22, "asymmetry": 0.74}, "C9": {"Vzz_1e21_V_per_m2": 2.9, "asymmetry": 0.57}, "C10": {"Vzz_1e21_V_per_m2": -0.68, "asymmetry": 0.57}, "C11": {"Vzz_1e21_V_per_m2": -0.22, "asymmetry": 0.78}, "C12": {"Vzz_1e21_V_per_m2": 2.65, "asymmetry": 0.47}, "C13": {"Vzz_1e21_V_per_m2": -0.27, "asymmetry": 0.26}, "H1": {"Vzz_1e21_V_per_m2": 2.7, "asymmetry": 0.07, "isotope": "2H", "quadrupole_coupling_size_MHz": 0.186, "highest_NQR_line_MHz": 0.143}, "H2": {"Vzz_1e21_V_per_m2": 3.08, "asymmetry": 0.22, "isotope": "2H", "quadrupole_coupling_size_MHz": 0.213, "highest_NQR_line_MHz": 0.171}, "H3": {"Vzz_1e21_V_per_m2": 3.1, "asymmetry": 0.21, "isotope": "2H", "quadrupole_coupling_size_MHz": 0.214, "highest_NQR_line_MHz": 0.172}, "H4": {"Vzz_1e21_V_per_m2": 2.66, "asymmetry": 0.06, "isotope": "2H", "quadrupole_coupling_size_MHz": 0.184, "highest_NQR_line_MHz": 0.141}, "H5": {"Vzz_1e21_V_per_m2": 2.81, "asymmetry": 0.03, "isotope": "2H", "quadrupole_coupling_size_MHz": 0.194, "highest_NQR_line_MHz": 0.147}, "H6": {"Vzz_1e21_V_per_m2": 2.77, "asymmetry": 0.01, "isotope": "2H", "quadrupole_coupling_size_MHz": 0.191, "highest_NQR_line_MHz": 0.144}, "H7": {"Vzz_1e21_V_per_m2": 2.65, "asymmetry": 0.02, "isotope": "2H", "quadrupole_coupling_size_MHz": 0.183, "highest_NQR_line_MHz": 0.138}, "H8": {"Vzz_1e21_V_per_m2": 2.75, "asymmetry": 0.01, "isotope": "2H", "quadrupole_coupling_size_MHz": 0.19, "highest_NQR_line_MHz": 0.143}, "H9": {"Vzz_1e21_V_per_m2": 2.66, "asymmetry": 0.03, "isotope": "2H", "quadrupole_coupling_size_MHz": 0.184, "highest_NQR_line_MHz": 0.139}, "H10": {"Vzz_1e21_V_per_m2": 2.76, "asymmetry": 0.02, "isotope": "2H", "quadrupole_coupling_size_MHz": 0.191, "highest_NQR_line_MHz": 0.144}, "H11": {"Vzz_1e21_V_per_m2": 2.74, "asymmetry": 0.01, "isotope": "2H", "quadrupole_coupling_size_MHz": 0.189, "highest_NQR_line_MHz": 0.142}, "H12": {"Vzz_1e21_V_per_m2": 2.76, "asymmetry": 0.03, "isotope": "2H", "quadrupole_coupling_size_MHz": 0.191, "highest_NQR_line_MHz": 0.144}, "H13": {"Vzz_1e21_V_per_m2": 2.76, "asymmetry": 0.02, "isotope": "2H", "quadrupole_coupling_size_MHz": 0.191, "highest_NQR_line_MHz": 0.144}, "H14": {"Vzz_1e21_V_per_m2": 2.73, "asymmetry": 0.0, "isotope": "2H", "quadrupole_coupling_size_MHz": 0.189, "highest_NQR_line_MHz": 0.142}, "H15": {"Vzz_1e21_V_per_m2": 2.73, "asymmetry": 0.03, "isotope": "2H", "quadrupole_coupling_size_MHz": 0.189, "highest_NQR_line_MHz": 0.143}, "H16": {"Vzz_1e21_V_per_m2": 2.86, "asymmetry": 0.06, "isotope": "2H", "quadrupole_coupling_size_MHz": 0.197, "highest_NQR_line_MHz": 0.151}, "H17": {"Vzz_1e21_V_per_m2": 2.89, "asymmetry": 0.05, "isotope": "2H", "quadrupole_coupling_size_MHz": 0.2, "highest_NQR_line_MHz": 0.153}, "H18": {"Vzz_1e21_V_per_m2": 2.75, "asymmetry": 0.01, "isotope": "2H", "quadrupole_coupling_size_MHz": 0.19, "highest_NQR_line_MHz": 0.143}, "H19": {"Vzz_1e21_V_per_m2": 2.7, "asymmetry": 0.03, "isotope": "2H", "quadrupole_coupling_size_MHz": 0.187, "highest_NQR_line_MHz": 0.141}, "H20": {"Vzz_1e21_V_per_m2": 2.92, "asymmetry": 0.06, "isotope": "2H", "quadrupole_coupling_size_MHz": 0.202, "highest_NQR_line_MHz": 0.154}, "H21": {"Vzz_1e21_V_per_m2": 2.76, "asymmetry": 0.01, "isotope": "2H", "quadrupole_coupling_size_MHz": 0.191, "highest_NQR_line_MHz": 0.144}, "H22": {"Vzz_1e21_V_per_m2": 2.72, "asymmetry": 0.01, "isotope": "2H", "quadrupole_coupling_size_MHz": 0.188, "highest_NQR_line_MHz": 0.141}, "O1": {"Vzz_1e21_V_per_m2": -16.3, "asymmetry": 0.95, "Vzz_axis": "at 90° to the line to its nearest atom, an H", "isotope": "17O", "quadrupole_coupling_size_MHz": 10.1, "highest_NQR_line_MHz": 2.68}, "O2": {"Vzz_1e21_V_per_m2": -16.5, "asymmetry": 0.87, "Vzz_axis": "at 89° to the line to its nearest atom, an H", "isotope": "17O", "quadrupole_coupling_size_MHz": 10.2, "highest_NQR_line_MHz": 2.75}}}, "structure": {"cell": {"a": 7.819, "b": 7.117, "c": 10.13, "beta": 90.27}, "sites": [["C", "2a", 0.0061, 0, 0.2023], ["C", "2a", 0.0255, 0.0969, 0.7371], ["C", "2a", 0.1428, 0.6996, 0.2884], ["C", "2a", 0.1607, 0.3912, 0.8263], ["C", "2a", 0.1611, 0.87, 0.1982], ["C", "2a", 0.1824, 0.2284, 0.7243], ["C", "2a", 0.1958, 0.3066, 0.5826], ["C", "2a", 0.2402, 0.1578, 0.48], ["C", "2a", 0.3107, 0.5217, 0.8329], ["C", "2a", 0.3469, 0.1182, 0.7561], ["C", "2a", 0.3884, 0.9675, 0.6537], ["C", "2a", 0.3915, 0.5693, 0.9437], ["C", "2a", 0.4029, 0.0517, 0.5158], ["H", "2a", -0.0045, 0.0664, 0.2992], ["H", "2a", 0.0081, 0.8804, 0.8636], ["H", "2a", 0.0259, 0.1052, 0.022], ["H", "2a", 0.0371, -0.0186, 0.6661], ["H", "2a", 0.0779, 0.3774, 0.5528], ["H", "2a", 0.1354, 0.0564, 0.4719], ["H", "2a", 0.1481, 0.3268, 0.924], ["H", "2a", 0.1505, 0.7413, 0.3925], ["H", "2a", 0.177, 0.8225, 0.096], ["H", "2a", 0.2481, 0.6011, 0.2721], ["H", "2a", 0.2514, 0.2235, 0.3826], ["H", "2a", 0.276, 0.9506, 0.2229], ["H", "2a", 0.2955, 0.4142, 0.5811], ["H", "2a", 0.2886, 0.8592, 0.6533], ["H", "2a", 0.3353, 0.0554, 0.8541], ["H", "2a", 0.3526, 0.5845, 0.7407], ["H", "2a", 0.3529, 0.5117, 0.0383], ["H", "2a", 0.4269, 0.9424, 0.4422], ["H", "2a", 0.4535, 0.218, 0.7612], ["H", "2a", 0.4975, 0.6677, 0.9443], ["H", "2a", 0.5069, 0.8955, 0.6818], ["H", "2a", 0.5125, 0.1478, 0.5129], ["O", "2a", 0.0239, 0.0178, 0.8667], ["O", "2a", 0.0311, 0.1525, 0.1135]], "relaxed_in": "r²SCAN+rVV10", "starting_structure": "a measured one from the Crystallography Open Database"}, "ground_state": {"method": "r²SCAN+rVV10", "program": "dft", "energy_above_hull_meV_per_atom": 109, "magnetic_order": "none"}, "notes_on_the_results": {"notes": ["By Löwdin's projections, O1's p orbital along the axis of Vzz holds 1.93 electrons, and the two across it 1.50 each on average; O2's p orbital along the axis of Vzz holds 1.92 electrons, and the two across it 1.50 each on average. These counts move charge from anions to cations, so they compare only between sites with like neighbours, and to about 0.03 electron. In our tests such counts followed large changes of a gradient, but not always those of about 10%.", "Where the asymmetry is near 1, Vzz's sign and axis say little."]}, "run_times": {"this_property": ["r²SCAN+rVV10 single point with electric field gradients (74 atoms, 72 k-points): 13 s on 16 vCPUs (AMD EPYC).", "r²SCAN+rVV10 single point (74 atoms, 72 k-points): 21 s on 16 vCPUs (AMD EPYC).", "Together these used 9.1 vCPU-minutes."]}}